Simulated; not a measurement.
{"formula": "AlCr2VS6", "space_group": "R3", "property": "relaxed structure and formation energy", "method": {"name": "r²SCAN", "program": "dft", "known_error": "On compounds other than oxides and halides in our tests, it missed measured formation enthalpies by 0.06 eV per atom and volumes by 1.6% on average. Its competing phases and elements may have used any of our builds. Put on one zero, their energies agreed within 0.13 meV per atom in nine of ten, but about one magnetic run in fifty ended in another state."}, "notes": ["A learned potential took the relaxation's first steps, and DFT finished it. No distortion of lower symmetry was looked for, except any that an order of spins or orbitals brings, so the crystal may be unstable against one.", "The hull is built from a list of measured and predicted phases of these elements, in the same method. Most of those were relaxed by a learned potential and then loosely by DFT, which in a few left the potential's cell as it was.", "In our tests the cohesive energies of 22 transition metals missed by 0.4 eV per atom on average, and a compound carries its elements' errors in proportion.", "A label such as Cr1 counts that element's sites, in the structure's order.", "The formation energy is relative to fcc Al, antiferromagnetic bcc Cr, bcc V and orthorhombic S₈.", "Our list of phases has no other structure of this formula, so none was compared.", "r²SCAN can choose the wrong magnetic order, or give one to a crystal that really has none."], "caution": "Some of these results are doubtful; see the notes after them.", "values": {"formation_energy_eV_per_atom": -1.104, "energy_above_hull_meV_per_atom": 49, "cohesive_energy_eV_per_atom": 4.4, "band_gap_eV": 0.61, "gap_is_direct": false, "least_direct_gap_eV": 0.7, "density_g_per_cm3": 3.6, "volume_Å3_per_atom": 17.26, "magnetic_order": "ferromagnetic", "kind_of_order_is_decided_in_this_method": true, "net_moment_μB_per_formula_unit": 8.0, "dimensions_of_bonding": 3, "is_polar": true, "nearest_neighbours_Å": {"Al–S": 2.38, "Cr–S": 2.39, "V–S": 2.42}, "neighbours": {"Al": "6 S (3 at 2.38 and 3 at 2.43 Å) [AlS₆ octahedron, angles 84 to 99°]", "Cr1": "6 S (3 at 2.39 and 3 at 2.44 Å) [CrS₆ octahedron, angles 83 to 98°]", "Cr2": "6 S (3 at 2.39 and 3 at 2.45 Å) [CrS₆ octahedron, angles 84 to 99°]", "V": "6 S (3 at 2.42 and 3 at 2.43 Å) [VS₆ octahedron, angles 85 to 97°]", "S1": "2 Cr at 2.39 and 2.44 Å, 1 V at 2.42 Å and 1 Al at 2.43 Å", "S2": "1 Al at 2.38 Å, 2 Cr at 2.39 and 2.45 Å and 1 V at 2.43 Å"}, "shortest_distances_of_other_pairs_Å": {"Cr–V": 3.08, "Al–Cr": 3.12}, "lowest_mixture_of_other_formulas": [{"formula": "AlCrS3", "space_group": "Pnma", "share_of_atoms": 0.5, "formation_energy_eV_per_atom": -1.166, "structure_is_by_analogy": true}, {"formula": "Cr2S3", "space_group": "R-3", "share_of_atoms": 0.25, "formation_energy_eV_per_atom": -1.044, "structure_is_from": "the Materials Project"}, {"formula": "V5S8", "space_group": "C2/m", "share_of_atoms": 0.163, "formation_energy_eV_per_atom": -1.2, "structure_is_from": "the Materials Project"}, {"formula": "V3S4", "space_group": "C2/m", "share_of_atoms": 0.087, "formation_energy_eV_per_atom": -1.304, "structure_is_from": "the Materials Project"}], "energy_above_that_mixture_meV_per_atom": 49}, "structure": {"cell": {"a": 6.058, "c": 16.298}, "sites": [["Al", "3a", 0, 0, 0], ["Cr", "3a", 0, 0, 0.1912], ["Cr", "3a", 0, 0, 0.6919], ["V", "3a", 0, 0, 0.5028], ["S", "9b", 0.0008, 0.6916, 0.0952], ["S", "9b", 0.0215, 0.3548, 0.2632]], "relaxed_in": "r²SCAN", "before_relaxation": {"source": "a calculated one from the Alexandria database", "space_group": "R3", "cell": {"a": 6.063, "c": 16.264}, "sites": [["Al", "3a", 0, 0, 0], ["Cr", "3a", 0, 0, 0.1902], ["Cr", "3a", 0, 0, 0.6907], ["V", "3a", 0, 0, 0.504], ["S", "9b", 0.002, 0.6905, 0.0944], ["S", "9b", 0.0217, 0.3534, 0.262]]}}, "notes_on_the_results": {"notes": ["Through its 6 S, Al shares a face with 1 Cr, edges with 3 Cr, and corners with 3 Cr and 6 V. Through its 6 S, Cr1 shares a face with 1 Al, edges with 3 V, and corners with 3 Al and 6 Cr (Cr–S–Cr 133°). Through its 6 S, Cr2 shares a face with 1 V, edges with 3 Al, and corners with 6 Cr (Cr–S–Cr 133°) and 3 V. Through its 6 S, V shares a face with 1 Cr, edges with 3 Cr, and corners with 6 Al and 3 Cr.", "The band gap is indirect, from a point near k = (0.37, −0.11, 0.48) to the zone-boundary point k = (0, 0, 1.5). Both edges of the gap belong to the majority spin. The least direct gap within one spin lies at a point near k = (0.06, 0.15, 0.02). Here k is in the reciprocal axes of the conventional cell.", "Without a U, the gap in r²SCAN of a compound with moments on an open d shell can be several times too narrow."]}, "run_times": {"relaxation_and_ground_state": ["The learned potential PET-OMat, first guess at the structure, which DFT may not use (10 atoms): 8 s on 4 vCPUs (Intel Xeon).", "r²SCAN single point, 8 runs (10 atoms): from 8 s (4×4×4 k-mesh, spin-polarised) to 27 s (6×6×6 k-mesh, spin-polarised) on 4 vCPUs (AMD EPYC), summing to 2.3 min.", "r²SCAN single point, 13 runs (20 atoms, spin-polarised): from 8 s (64 k-points, light settings) to 27 s (108 k-points) on 16 vCPUs (AMD EPYC), summing to 3.1 min.", "r²SCAN relaxation, 2 runs (spin-polarised): 13 s (10 atoms, 5×5×5 k-mesh, 6 steps) and 36 s (20 atoms, 75 k-points, 5 steps) on 16 vCPUs (AMD EPYC).", "r²SCAN single point with band energies, 3 runs (10 atoms, 6×6×6 k-mesh, spin-polarised): from 11 s (bands at 15 k-points) to 24 s (bands at 146 k-points) on 16 vCPUs (AMD EPYC), summing to 49 s.", "Together these used 86 vCPU-minutes."]}}